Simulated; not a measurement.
{"series": "Knocking W, kicked with one shared ligand, off bare W(110), along the normal, after a modification (4 in the cell, or 4.7 per nm²)", "what_changes": "the modifier, and with it the site", "about": "These values are gathered from the members' own records, and the series may have further members that aren't given here. A pair of members is compared in the methods that have both. The methods disagree on it if two put it in opposite orders, each by more than any stated margin, and it's otherwise too close to tell if one is within that margin. Signs are counted likewise. A percentage is null where the mean size is within the margin. Agreement between methods doesn't show that they're right.", "quantities": [{"quantity": "the least kick that takes it off, in eV", "methods_and_checks": ["Molecular dynamics in r²SCAN in VASP, on few k-points, with each threshold found to within 3%. Where surfaces are compared, each has one site, chosen for its few bonds to the host, and beside a foreign atom if any is. It needn't be the easiest site. A group's atoms all get the same velocity, and the threshold for a recoil of just one of them could be quite different. A sample was searched again in other functionals. Three thresholds in r²SCAN were checked against electron-beam damage. A threshold's largest part is the energy to free an atom, which was checked by 24 elements' cohesive energies, without zero-point or spin–orbit terms. In r²SCAN those are a mean of 0.36 eV (6%) off, and the differences between elements 0.51 eV (25%), of which 94% have the right sign. The three thresholds meet the marks that were set beforehand, but those differences miss theirs, of 20%, so a comparison between elemental solids is rough."], "members": [{"member": "added Cl: WCl from atom 50, with 13 bonds to Cl and W", "note": "It probably has to squeeze past another atom.", "r²SCAN": 13.1}, {"member": "added F: WF from atom 52, with 12 bonds to F and W", "r²SCAN": 11.4}, {"member": "added H: WH from atom 48, with 13 bonds to H and W", "note": "W leaves. It probably has to squeeze past another atom.", "r²SCAN": 11.1}, {"member": "added O: WO from atom 54, with 13 bonds to O and W", "note": "W leaves. It probably has to squeeze past another atom. Its own record lists doubts.", "r²SCAN": 15.2}]}, {"quantity": "the frozen removal energy, in eV", "methods_and_checks": ["In VASP, on few k-points. The energy to take the kicked atoms far away with every atom frozen, theirs and the slab's, as single points on the r²SCAN structure. The slab and the free atoms are each neutral, and each the lowest that a few starting spins led to. The other methods start from r²SCAN's electronic states, and only rVV10 has long-range dispersion. Nothing relaxes, so it's more than a desorption energy. It can't be measured."], "members": [{"member": "added Cl: WCl from atom 50, with 13 bonds to Cl and W", "r²SCAN": 10.35, "r²SCAN+rVV10": 10.94, "PBEsol": 11.75, "RPBE": 9.16}, {"member": "added F: WF from atom 52, with 12 bonds to F and W", "r²SCAN": 9.85, "r²SCAN+rVV10": 10.33, "PBEsol": 10.99, "RPBE": 8.66}, {"member": "added H: WH from atom 48, with 13 bonds to H and W", "r²SCAN": 10.76, "r²SCAN+rVV10": 11.19, "PBEsol": 11.93, "RPBE": 9.75}, {"member": "added O: WO from atom 54, with 13 bonds to O and W", "note": "Its own record lists doubts.", "r²SCAN": 13.37, "r²SCAN+rVV10": 13.87, "PBEsol": 14.27, "RPBE": 11.63}], "agreement": {"margin": 0.1, "all methods": {"on_each_member's_sign": {"agree": 4, "disagree": 0}, "on_each_pair's_order": {"agree": 6, "disagree": 0}}, "r²SCAN+rVV10 against r²SCAN": {"on_each_member's_sign": {"agree": 4, "disagree": 0}, "on_each_pair's_order": {"agree": 6, "disagree": 0}, "mean_difference": 0.5, "mean_absolute_difference_as_percent_of_the_mean_size": 4.5, "mean_absolute_difference_in_changes_between_members_as_percent_of_their_mean_size": 4.6}, "PBEsol against r²SCAN": {"on_each_member's_sign": {"agree": 4, "disagree": 0}, "on_each_pair's_order": {"agree": 6, "disagree": 0}, "mean_difference": 1.15, "mean_absolute_difference_as_percent_of_the_mean_size": 10.4, "mean_absolute_difference_in_changes_between_members_as_percent_of_their_mean_size": 13.9}, "RPBE against r²SCAN": {"on_each_member's_sign": {"agree": 4, "disagree": 0}, "on_each_pair's_order": {"agree": 6, "disagree": 0}, "mean_difference": -1.28, "mean_absolute_difference_as_percent_of_the_mean_size": 11.6, "mean_absolute_difference_in_changes_between_members_as_percent_of_their_mean_size": 20.0}}}]}